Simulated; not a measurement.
{"formula": "Rb4CeSc3Te8", "space_group": "R-3m", "property": "Bader charges", "method": {"name": "r²SCAN+rVV10, with Bader's analysis of the density", "program": "our DFT code", "known_error": "In our tests on over 100 crystals, our DFT code's and VASP's mean charges of an element differed by 0.01 e in the median, and by about 0.3 e at most, in perchlorates, where our DFT code's match a calculation with all the electrons."}, "notes": ["A Bader charge is not an oxidation state: in a salt it's usually smaller, and in an alloy it also counts how the atoms share the space.", "Our own script averages the atoms' charges, and gives any maximum of the density on a bond between two like atoms of a non-metal or metalloid to those atoms.", "The values leave out spin–orbit coupling.", "The remaining notes are on the crystal's structure and ground state.", "r²SCAN leaves the 4f electron of trivalent Ce at the Fermi level, which can make an insulator a metal. A partly filled 4f shell has several states in r²SCAN, and a calculation can end in one that is up to 0.1 eV per atom above the lowest.", "The ground state leaves out spin–orbit coupling, which may narrow or close its gap.", "Beside the open 4f shell of trivalent Ce, Eu or Yb, the gap in r²SCAN+rVV10 usually opens at the 4f levels, and was 4 to 8 times too narrow in our tests on five oxides.", "r²SCAN+rVV10 can choose the wrong magnetic order, or give one to a crystal that really has none."], "caution": "The crystal's structure or ground state is in some doubt; see the notes after the results.", "structure": {"cell": {"a": 8.8, "c": 25.212}, "sites": [["Rb", "3a", 0, 0, 0], ["Rb", "9e", 0.5, 0, 0], ["Ce", "3b", 0, 0, 0.5], ["Sc", "9d", 0.5, 0, 0.5], ["Te", "6c", 0, 0, 0.2299], ["Te", "18h", 0.1577, 0.8423, 0.101]], "relaxed_in": "r²SCAN+rVV10", "starting_structure": "a calculated one from the Alexandria database"}, "values": {"mean_charges_e": {"Rb": 0.77, "Ce": 1.68, "Sc": 1.73, "Te": -1.24}, "mean_basin_volumes_Å3": {"Rb": 29.6, "Ce": 22.2, "Sc": 12.3, "Te": 48.2}}, "ground_state": {"method": "r²SCAN+rVV10", "program": "our DFT code", "energy_above_hull_meV_per_atom": 18, "magnetic_order": "ferromagnetic", "kind_of_order_is_decided_in_this_method": false}, "notes_on_the_results": {"notes": ["The remaining notes are on the crystal's structure and ground state.", "The magnetic order is undecided, since the lowest states are too close to rank with confidence.", "The magnetic order is in doubt, since the runs that ranked the orders may have filled the orbitals differently."]}, "run_times": {"this_property": ["Our DFT code, r²SCAN+rVV10 single point with Bader charges (16 atoms, 108 k-points, spin-polarised): 96 s on 16 vCPUs (Intel Xeon)."]}}